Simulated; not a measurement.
{"formula": "Ba3Sr3As2P4", "space_group": "P-62m", "property": "band gap", "method": {"name": "HSE06, without phonons or spin–orbit coupling, but for the values that name the coupling", "program": "dft", "known_error": "In our tests on 150 semiconductors to which it gave 1 to 4 eV, HSE06 missed the measured gap by 0.3 eV on average, and was up to about 1 eV too narrow in ionic ones."}, "notes": ["In our tests on 16 gaps under 4 eV, HSE06 with the coupling was 0.2 eV narrower than measured on average, and it can be 1 eV narrower in an ionic crystal."], "structure": {"cell": {"a": 8.446, "c": 6.173}, "sites": [["Ba", "3f", 0.3123, 0, 0], ["Sr", "3g", 0.6407, 0, 0.5], ["As", "2e", 0, 0, 0.3035], ["P", "4h", "1/3", "2/3", 0.1918]], "relaxed_in": "r²SCAN+rVV10", "starting_structure": "a calculated one from the Open Quantum Materials Database"}, "values": {"band_gap_eV": 1.06, "gap_type": "indirect", "valence_top_at": "Γ", "conduction_bottom_at": "A", "least_direct_gap_eV": 1.61, "least_direct_gap_at": "A", "band_gap_with_spin_orbit_eV": 1.01}, "ground_state": {"method": "r²SCAN+rVV10", "program": "dft", "energy_above_hull_meV_per_atom": 81, "band_gap_eV": 0.67, "magnetic_order": "none"}, "notes_on_the_results": {"notes": ["The gap with spin–orbit coupling is HSE06's, less the 0.05 eV that the coupling takes from the gap in r²SCAN on this structure."]}, "run_times": {"this_property": ["HSE06 single point with band energies (12 atoms, 80 k-points, bands at 5 k-points): 74 s on 16 vCPUs (Intel Xeon).", "r²SCAN single point, 2 runs (12 atoms): 10 s (36 k-points) and 14 s (150 k-points) on 4 vCPUs (Intel Xeon).", "r²SCAN single point with band energies (12 atoms, 80 k-points, bands at 64 k-points): 23 s on 16 vCPUs (Intel Xeon).", "r²SCAN single point with band energies (12 atoms, 80 k-points, bands at 12 k-points): 78 s on 4 vCPUs (Intel Xeon).", "r²SCAN+SOC single point with band energies (12 atoms, 80 k-points, with a search for the band edges over many further k-points): 82 s on 16 vCPUs (Intel Xeon).", "Together these used 55 vCPU-minutes.", "Of these, the runs added for a study of the band edges with spin–orbit coupling (methods run: r²SCAN, r²SCAN+SOC) used 35 vCPU-minutes.", "A calculation may also rest on runs that weren't added for it."]}}